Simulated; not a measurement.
{"material": "amorphous SiO₂/largely crystalline HfO₂ with an oxide layer of 75% Gd and 25% Ba", "family": "dipole layers between amorphous silica and largely crystalline hafnia", "design": {"dopant": "Ba", "codopant": "Gd", "share": 75}, "added_cations_1e14_per_cm2": {"Ba": 1.81, "Gd": 5.44}, "method": "Learned potentials made this structure. NEP89 quenched the two films, and PET-MAD relaxed them, and then, with every mass set to 25 u, melted the middle of the stack at 5000 K, held it at 3200 K for 4.5 ps, cooled it to 1400 K in 9 ps and then to 100 K, and relaxed it. r²SCAN in VASP at 420 eV (PAW, Γ point, dipole correction) then relaxed it for up to 12 steps, towards 0.12 eV/Å. Atoms tagged 0 stayed where the potentials put them, and those tagged 2 moved as one body. A threshold shift is the vacuum step of a blank, which is the same stack with a layer of HfO₂, less this stack's. The learned potential is poor for open 4f shells, so it melted Y in place of Gd, and only the DFT relaxation tells the two apart. There Gd is trivalent, with its 4f electrons held in the core, so their levels are left out of the gap. Our DFT code has no PAW file of Eu, Gd or Yb with 4f in the core, so VASP calculated these cells. The undoped ones are our DFT code's.", "check_against_measurements": "This method missed its check: for six elements, differences between mean shifts were 0.32 V off, where 0.25 was allowed and predicting no change gives 0.44. That supports a large change's direction, and not its size. The other quantities are unchecked. No measured shift was compared for Ba. Measured with Gd alone, in other stacks: about −0.35 V from a cap of unknown dose, though +0.11 V without the gate's silicon overlayer (Caraveo-Frescas et al., Applied Physics Letters, 2012).", "limits": "There is no silicon channel, gate metal or fixed charge, and the layer was put at the interface by hand. The potentials have no explicit long-range electrostatics. PET-MAD's energies favour large dipoles more than r²SCAN's do, so it probably exaggerates differences between layers. The slab's free faces can set its gap. The melt's height is fixed by an assumed volume for each oxide, which the added thickness mostly repeats.", "note": "This is one small glass. Its step scatters from glass to glass by 0.6 to 1.2 V, depending on the layer, so only the mean of many is a prediction. A state's shares are of its weight inside VASP's PAW spheres, and another division would give other shares.", "zero_of_the_shifts": "The blank only adds HfO₂ to HfO₂, which should shift nothing, yet its vacuum step lies 0.26 ± 0.05 V from that of the stack with no layer, for an unknown cause. So the zero of these shifts is unsure by about that much, and those from the blank were mostly more negative than the measured ones.", "threshold_shift_of_all_cells_V": {"mean": -0.857, "standard_error": 0.074, "cells": 128, "mean_from_the_stack_with_no_layer": -0.592}, "r2SCAN": {"vacuum_step_hafnia_less_silica_eV": 0.071, "slab_gap_eV": 4.098, "highest_filled_state_shares": {"O": 0.94, "Si": 0.0, "Hf": 0.06, "Gd": 0.0, "Ba": 0.0}, "lowest_empty_state_shares": {"O": 0.46, "Si": 0.29, "Hf": 0.04, "Gd": 0.2, "Ba": 0.01}, "threshold_shift_V": -1.656, "largest_force_left_eV_per_angstrom": 0.863, "dopants": {"Ba": {"effective_coordination_number": 6.58, "oxygen_bond_angstrom": 2.785, "share_of_its_oxygens_on_Si": 0.53, "share_of_its_oxygens_on_Hf": 0.47}, "Gd": {"effective_coordination_number": 5.17, "oxygen_bond_angstrom": 2.279, "share_of_its_oxygens_on_Si": 0.52, "share_of_its_oxygens_on_Hf": 0.48}}, "Si_O_Si_bridges": 43, "oxygens_on_one_Si": 10, "O_O_bonds": 0}, "structure_from_the_learned_potentials": {"cell_angstrom": [10.5, 10.5, 29.0], "elements": "O O Si O O O O Si O O O Si O O O Si O Si Si O O O O O O O Si O Si Si O O O Si O O Si O Si O Si O O O O Si O O Si O Si O O O O Si O O Si O O Si Si O O Si Si O Si Si O O O Hf O Hf O Hf Hf Hf Hf Hf O O O O O Hf O O O O O O O Hf O Hf O Hf O Hf O O Hf O Hf O Hf O O O Hf O O O O Hf O O O O O Hf O Hf Hf O O O Hf O Hf O O O O Hf O Hf O O O O Gd O Ba O Gd O Gd Gd O Gd O O O O O Gd O O Ba", "tags": "0111011001111001111101001101100101010000011001100000110001111011000011011112221212222212111212112221222111221211112221221212112112111111222221211111111111111111111", "positions_angstrom": [[8.967, 6.445, 8.222], [9.209, 2.386, 10.738], [2.201, 5.737, 12.972], [5.032, 6.633, 9.9], [9.405, 0.626, 8.108], [6.705, 4.85, 14.673], [9.355, 5.22, 10.467], [9.169, 3.607, 6.353], [5.308, 5.463, 5.394], [4.253, 0.533, 11.56], [7.892, 1.471, 12.876], [7.802, 10.489, 13.724], [0.971, 1.848, 12.292], [7.286, 8.563, 7.986], [1.901, 3.538, 7.635], [0.362, 2.096, 10.823], [8.648, 10.31, 10.556], [1.978, 4.292, 9.04], [9.796, 10.304, 9.417], [2.982, 9.486, 9.843], [4.008, 9.13, 7.475], [3.574, 4.681, 9.168], [6.119, 5.39, 7.827], [0.86, 5.498, 8.895], [6.152, 9.771, 10.523], [6.523, 1.878, 10.612], [3.455, 10.267, 8.47], [10.079, 3.93, 15.511], [3.397, 9.559, 11.413], [6.698, 5.622, 6.275], [3.082, 10.198, 5.313], [0.53, 0.634, 10.056], [2.336, 0.606, 7.646], [7.771, 2.446, 11.548], [7.866, 4.524, 5.928], [2.478, 7.005, 13.937], [9.377, 0.523, 6.481], [7.292, 7.122, 5.919], [1.704, 3.716, 6.032], [3.676, 7.601, 5.179], [1.979, 0.696, 6.051], [2.341, 9.652, 12.591], [7.804, 9.208, 12.662], [3.804, 6.419, 7.359], [4.608, 0.813, 8.993], [4.581, 6.618, 11.474], [9.727, 3.873, 12.736], [8.884, 2.026, 6.029], [8.414, 7.812, 8.896], [9.402, 3.874, 7.938], [4.685, 5.792, 8.55], [0.396, 0.261, 5.904], [2.304, 4.336, 13.8], [5.619, 5.913, 12.514], [2.661, 4.949, 5.469], [9.754, 5.168, 8.843], [0.123, 4.007, 5.671], [0.775, 5.962, 12.192], [6.081, 4.44, 13.177], [7.178, 3.863, 12.087], [7.832, 7.774, 10.411], [7.172, 8.71, 6.352], [9.742, 5.33, 12.106], [4.341, 8.233, 11.88], [8.358, 9.813, 5.983], [4.127, 9.036, 5.858], [3.829, 6.07, 5.776], [2.122, 2.226, 5.476], [7.567, 9.231, 11.072], [5.441, 0.718, 10.391], [5.762, 9.239, 5.686], [9.808, 8.732, 8.976], [2.34, 7.499, 18.492], [3.9, 3.18, 18.545], [0.913, 10.26, 17.882], [3.777, 9.372, 22.286], [0.275, 5.491, 23.766], [2.024, 1.536, 23.39], [3.846, 8.632, 17.702], [7.272, 4.128, 22.296], [5.72, 5.587, 19.709], [2.025, 6.788, 23.394], [9.015, 5.538, 21.814], [7.277, 7.936, 23.821], [9.013, 0.288, 21.803], [0.275, 7.934, 23.817], [5.195, 7.184, 18.526], [0.274, 4.125, 22.292], [7.437, 6.923, 16.765], [7.281, 4.393, 20.205], [10.38, 7.297, 16.078], [5.528, 8.258, 22.005], [5.586, 2.017, 18.65], [2.024, 5.537, 21.811], [9.038, 8.982, 18.212], [0.465, 8.254, 17.696], [7.272, 2.683, 23.819], [7.274, 9.374, 22.286], [9.021, 3.012, 22.002], [8.991, 5.575, 19.685], [9.024, 8.258, 22.002], [0.273, 9.373, 22.288], [7.269, 0.241, 23.76], [0.257, 1.523, 19.983], [7.151, 8.269, 18.274], [0.382, 9.45, 20.22], [9.02, 1.538, 23.388], [5.523, 3.012, 22.005], [1.943, 0.344, 19.671], [5.526, 5.54, 21.813], [1.091, 2.282, 17.436], [3.516, 2.642, 16.64], [10.109, 2.83, 18.561], [7.224, 9.83, 20.057], [3.776, 0.238, 23.759], [2.026, 3.009, 22.0], [0.275, 2.681, 23.812], [9.21, 0.036, 19.628], [5.522, 0.289, 21.801], [3.775, 7.933, 23.817], [7.442, 6.909, 19.714], [2.025, 8.258, 22.002], [5.377, 4.563, 17.98], [5.526, 6.787, 23.399], [3.366, 1.815, 19.938], [2.254, 0.756, 16.42], [5.522, 1.534, 23.389], [9.238, 0.094, 14.453], [3.662, 0.538, 14.856], [0.266, 0.241, 23.759], [5.247, 0.362, 19.608], [5.73, 9.676, 17.95], [1.845, 5.765, 19.592], [3.703, 9.54, 20.145], [0.269, 4.362, 20.118], [2.264, 4.661, 18.048], [7.271, 5.491, 23.776], [9.023, 6.789, 23.398], [3.771, 2.681, 23.819], [3.775, 4.125, 22.293], [2.022, 0.286, 21.806], [3.808, 4.729, 20.12], [3.774, 5.491, 23.768], [3.464, 0.193, 18.0], [3.704, 8.862, 14.36], [1.346, 3.236, 10.137], [5.953, 1.726, 16.051], [0.061, 6.781, 19.155], [1.678, 3.949, 15.976], [9.081, 4.525, 18.045], [3.054, 2.071, 13.314], [10.031, 2.247, 14.016], [2.33, 9.112, 16.168], [8.91, 5.724, 15.393], [4.948, 3.312, 13.425], [9.001, 6.321, 13.191], [6.478, 10.344, 14.561], [3.214, 5.798, 11.677], [8.688, 1.493, 18.387], [5.604, 5.957, 16.326], [4.605, 7.81, 16.023], [1.487, 1.925, 14.903], [0.119, 8.43, 13.581]]}, "structure_after_r2SCAN": {"cell_angstrom": [10.5, 10.5, 29.0], "elements": "O O Si O O O O Si O O O Si O O O Si O Si Si O O O O O O O Si O Si Si O O O Si O O Si O Si O Si O O O O Si O O Si O Si O O O O Si O O Si O O Si Si O O Si Si O Si Si O O O Hf O Hf O Hf Hf Hf Hf Hf O O O O O Hf O O O O O O O Hf O Hf O Hf O Hf O O Hf O Hf O Hf O O O Hf O O O O Hf O O O O O Hf O Hf Hf O O O Hf O Hf O O O O Hf O Hf O O O O Gd O Ba O Gd O Gd Gd O Gd O O O O O Gd O O Ba", "tags": "0111011001111001111101001101100101010000011001100000110001111011000011011112221212222212111212112221222111221211112221221212112112111111222221211111111111111111111", "positions_angstrom": [[8.967, 6.445, 8.222], [9.174, 2.456, 10.722], [2.255, 5.913, 12.804], [5.067, 6.734, 9.802], [9.405, 0.626, 8.108], [6.529, 4.755, 14.444], [9.418, 5.279, 10.485], [9.169, 3.607, 6.353], [5.308, 5.463, 5.394], [4.304, 0.554, 11.527], [7.66, 1.484, 12.732], [7.551, 10.534, 13.667], [0.768, 1.788, 12.259], [7.286, 8.563, 7.986], [1.901, 3.538, 7.635], [0.31, 2.1, 10.777], [8.737, 10.27, 10.625], [1.981, 4.297, 9.042], [9.811, 10.291, 9.409], [2.949, 9.517, 9.836], [4.008, 9.13, 7.475], [3.583, 4.686, 9.179], [6.119, 5.39, 7.827], [0.86, 5.498, 8.895], [6.231, 9.828, 10.405], [6.496, 1.961, 10.422], [3.455, 10.267, 8.47], [9.73, 3.757, 15.729], [3.408, 9.606, 11.39], [6.698, 5.622, 6.275], [3.082, 10.198, 5.313], [0.54, 0.672, 9.974], [2.336, 0.606, 7.646], [7.686, 2.47, 11.408], [7.866, 4.524, 5.928], [2.798, 6.817, 14.067], [9.377, 0.523, 6.481], [7.292, 7.122, 5.919], [1.704, 3.716, 6.032], [3.676, 7.601, 5.179], [1.979, 0.696, 6.051], [2.405, 9.706, 12.605], [7.577, 9.231, 12.656], [3.804, 6.419, 7.359], [4.608, 0.813, 8.993], [4.61, 6.784, 11.36], [9.888, 4.164, 12.891], [8.884, 2.026, 6.029], [8.414, 7.812, 8.896], [9.402, 3.874, 7.938], [4.685, 5.792, 8.55], [0.396, 0.261, 5.904], [2.256, 4.404, 13.34], [5.593, 5.989, 12.372], [2.661, 4.949, 5.469], [9.754, 5.168, 8.843], [0.123, 4.007, 5.671], [0.763, 6.322, 12.239], [6.032, 4.466, 12.903], [7.264, 3.948, 11.93], [7.838, 7.774, 10.407], [7.172, 8.71, 6.352], [9.752, 5.562, 12.122], [4.45, 8.366, 11.817], [8.358, 9.813, 5.983], [4.127, 9.036, 5.858], [3.829, 6.07, 5.776], [2.122, 2.226, 5.476], [7.571, 9.23, 11.066], [5.466, 0.738, 10.344], [5.762, 9.239, 5.686], [9.814, 8.728, 8.95], [1.605, 7.894, 18.147], [3.138, 3.582, 18.105], [0.546, 10.505, 17.328], [3.015, 9.806, 21.755], [-0.487, 5.924, 23.235], [1.262, 1.969, 22.859], [3.175, 9.08, 17.586], [6.51, 4.562, 21.765], [4.995, 6.076, 19.208], [1.263, 7.221, 22.863], [8.253, 5.972, 21.284], [6.515, 8.369, 23.29], [8.25, 0.721, 21.272], [-0.488, 8.367, 23.286], [4.485, 7.862, 18.542], [-0.488, 4.558, 21.761], [6.733, 7.053, 16.219], [6.535, 4.817, 19.69], [9.839, 7.623, 15.989], [4.765, 8.691, 21.474], [4.938, 2.598, 18.304], [1.262, 5.971, 21.28], [8.208, 9.472, 17.691], [-0.344, 8.706, 17.637], [6.51, 3.116, 23.288], [6.512, 9.808, 21.756], [8.259, 3.445, 21.472], [8.238, 5.91, 19.207], [8.262, 8.691, 21.471], [-0.489, 9.806, 21.757], [6.507, 0.674, 23.23], [-0.545, 1.966, 19.386], [6.334, 8.581, 17.556], [-0.435, 9.928, 19.606], [8.258, 1.971, 22.858], [4.761, 3.445, 21.474], [1.228, 0.997, 19.141], [4.764, 5.973, 21.282], [1.09, 2.533, 17.51], [3.217, 3.346, 16.087], [9.606, 3.306, 17.839], [6.498, 10.349, 19.608], [3.014, 0.672, 23.228], [1.264, 3.442, 21.469], [-0.487, 3.115, 23.281], [8.382, 0.552, 19.093], [4.76, 0.722, 21.27], [3.013, 8.366, 23.286], [6.815, 7.295, 19.022], [1.263, 8.692, 21.471], [4.542, 5.204, 17.462], [4.764, 7.22, 22.868], [2.773, 2.251, 19.612], [1.979, 1.053, 16.055], [4.76, 1.967, 22.858], [8.956, 0.15, 14.424], [3.587, 1.03, 14.71], [-0.496, 0.674, 23.228], [4.586, 0.867, 19.17], [5.134, 10.216, 17.488], [1.113, 6.152, 19.132], [2.984, 9.976, 19.619], [-0.461, 4.709, 19.557], [1.457, 5.096, 17.54], [6.509, 5.925, 23.246], [8.261, 7.222, 22.867], [3.009, 3.114, 23.288], [3.013, 4.558, 21.762], [1.26, 0.719, 21.276], [3.049, 5.119, 19.609], [3.012, 5.924, 23.237], [3.022, 0.748, 17.665], [4.048, 9.426, 14.339], [1.356, 3.232, 10.148], [5.782, 2.169, 15.959], [-0.687, 7.194, 18.964], [1.371, 4.354, 15.462], [8.394, 4.944, 17.495], [2.927, 2.276, 13.039], [9.709, 2.297, 13.951], [2.23, 9.544, 15.679], [8.469, 5.91, 15.368], [4.872, 3.376, 12.916], [8.878, 6.545, 13.071], [6.156, 10.469, 14.427], [3.148, 6.122, 11.452], [8.102, 1.986, 17.697], [4.827, 6.084, 15.49], [4.37, 8.188, 16.101], [1.227, 2.258, 14.668], [0.192, 8.606, 13.698]]}, "run_times": ["melt and quench of 2 cells with the learned potential PET-MAD, 64 runs (163 atoms): 2,073 to 5,103 s each on 4 vCPUs (AMD EPYC, Intel Xeon).", "r²SCAN relaxation in VASP, 128 runs (163 atoms): 1,079 to 4,768 s each on 16 vCPUs (AMD EPYC, Intel Xeon).", "HSE06 single point in VASP, 4 runs (163 atoms): 1,829 to 2,457 s each on 16 vCPUs (AMD EPYC, Intel Xeon)."]}